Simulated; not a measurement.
{"formula": "C30H22Cl2N2O4Pt", "space_group": "P-1", "property": "relaxed structure and formation energy", "method": {"name": "r²SCAN+rVV10", "program": "dft", "known_error": "On molecular and organic crystals with hydrogen in our tests, none with a Hubbard U, it put 14 formation energies 0.1 eV per atom below their measured enthalpies, and made volumes 5% too small, on average. Its competing phases and elements may have used any of our builds. Put on one zero, their energies agreed within 0.13 meV per atom in nine of ten, but about one magnetic run in fifty ended in another state."}, "notes": ["The values with spin–orbit coupling rest on a further run, with no atom moved. All the others leave it out.", "The hull is built from a list of measured and predicted phases of these elements, in the same method. Most of those were relaxed by a learned potential and then loosely by DFT, which in a few left the potential's cell as it was.", "In our tests the cohesive energies of 22 transition metals missed by 0.4 eV per atom on average, and a compound carries its elements' errors in proportion.", "The formation energy leaves out zero-point energy, which matters with so much hydrogen, and in our tests those of compounds rich in N–H bonds lay 0.06 to 0.19 eV per atom below their measured enthalpies.", "The cohesive energy is relative to free atoms, and not to free molecules.", "An organic compound can lie far above the hull and still keep, since its bonds change only over high barriers.", "The groups are judged by their atoms' distances, and leave out bonds to metals.", "A label such as H1 counts that element's sites, in the structure's order.", "The formation energy is relative to N₂ molecules, H₂ molecules, fcc Pt, graphite, O₂ molecules and Cl₂ molecules.", "Our list of phases has no other structure of this formula, so none was compared.", "In a crystal of molecules, the gap in r²SCAN+rVV10 was typically 35 to 45% narrower than by G₀W₀ in our tests.", "With spin–orbit coupling a gap in r²SCAN+rVV10 is usually too narrow, so it needn't be nearer the real one than the gap without."], "values": {"formation_energy_eV_per_atom": -0.142, "energy_above_hull_meV_per_atom": 239, "cohesive_energy_eV_per_atom": 5.26, "band_gap_eV": 2.19, "gap_is_direct": true, "least_direct_gap_eV": 2.19, "density_g_per_cm3": 1.87, "volume_Å3_per_atom": 10.75, "magnetic_order": "none", "formation_energy_with_spin_orbit_eV_per_atom": -0.141, "band_gap_with_spin_orbit_eV": 2.0, "least_direct_gap_with_spin_orbit_eV": 2.0, "covalent_groups_of_non_metals_per_formula_unit": {"C15H11NO2": 2}, "dimensions_of_bonding": 0, "is_polar": false, "nearest_neighbours_Å": {"N–H": 1.02, "H–C": 1.08, "C–O": 1.24, "C–C": 1.37, "N–Pt": 2.07, "Pt–Cl": 2.3}, "neighbours": {"N": "2 H at 1.02 and 1.03 Å (107° apart), 1 C at 1.43 Å and 1 Pt at 2.07 Å (C–N–Pt 124°)", "H1, H3, H4, H5, H6, H8, H9, H10 and H11": "1 C at 1.08 to 1.09 Å", "H2": "1 N at 1.02 Å, with 1 Cl to the side at 2.65 Å (N–H···Cl 102°)", "H7": "1 N at 1.03 Å, facing 1 O at 1.82 Å (N–H···O 159°)", "Pt": "2 N at 2.07 Å (180° apart) and 2 Cl at 2.30 Å [PtN₂Cl₂ square]", "C1 and C15": "3 C at 1.40 to 1.46 Å", "C2, C4, C6, C7, C8, C10, C11, C12 and C13": "1 H at 1.08 to 1.09 Å and 2 C at 1.38 to 1.40 Å (C–C–C 118 to 121°)", "C3, C9 and C14": "1 O at 1.24 to 1.36 Å and 2 C at 1.37 to 1.46 Å", "C5": "2 C at 1.37 and 1.45 Å and 1 N at 1.43 Å", "O1": "2 C at 1.35 and 1.36 Å (121° apart)", "O2": "1 C at 1.24 Å", "Cl": "1 Pt at 2.30 Å"}, "lowest_mixture_of_other_formulas": [{"formula": "C", "share_of_atoms": 0.467}, {"formula": "H2O", "space_group": "R-3", "share_of_atoms": 0.197, "formation_energy_eV_per_atom": -1.067, "structure_is_from": "the Materials Project"}, {"formula": "NH4Cl", "space_group": "P-43m", "share_of_atoms": 0.197, "formation_energy_eV_per_atom": -0.706, "structure_is_from": "the Materials Project"}, {"formula": "CH4", "space_group": "I-43m", "share_of_atoms": 0.123, "formation_energy_eV_per_atom": -0.258, "structure_is_from": "the Materials Project"}, {"formula": "Pt", "share_of_atoms": 0.016}], "energy_above_that_mixture_meV_per_atom": 239}, "structure": {"cell": {"a": 6.895, "b": 9.32, "c": 10.461, "alpha": 91.76, "beta": 92.65, "gamma": 77.67}, "sites": [["N", "2i", 0.1869, 0.1395, 0.9641], ["H", "2i", 0.0341, 0.5785, 0.7466], ["H", "2i", 0.1282, 0.2342, 1.0129], ["H", "2i", 0.1421, 0.9398, 0.5367], ["H", "2i", 0.1961, 0.7898, 0.1378], ["H", "2i", 0.247, 0.0344, 0.3351], ["H", "2i", 0.2905, 0.2567, 0.2167], ["H", "2i", 0.3164, 0.0908, 1.0132], ["H", "2i", 0.3382, 0.4091, 0.4619], ["H", "2i", 0.3457, 0.719, 0.635], ["H", "2i", 0.4316, 0.6435, 0.8583], ["H", "2i", 0.4799, 0.3763, 0.8974], ["Pt", "1a", 0, 0, 0], ["C", "2i", 0.059, 0.6164, 0.1974], ["C", "2i", 0.0869, 0.4659, 0.22], ["C", "2i", 0.1301, 0.2869, 0.7706], ["C", "2i", 0.2159, 0.6728, 0.154], ["C", "2i", 0.2375, 0.1714, 0.8382], ["C", "2i", 0.269, 0.3731, 0.199], ["C", "2i", 0.2776, 0.8853, 0.4919], ["C", "2i", 0.3368, 0.9394, 0.3823], ["C", "2i", 0.3712, 0.255, 0.6134], ["C", "2i", 0.3983, 0.5793, 0.135], ["C", "2i", 0.3936, 0.7595, 0.5485], ["C", "2i", 0.4258, 0.4297, 0.157], ["C", "2i", 0.4305, 0.3118, 0.5039], ["C", "2i", 0.4201, 0.0826, 0.7913], ["C", "2i", 0.4844, 0.1305, 0.6722], ["O", "2i", 0.1956, 0.3278, 0.6605], ["O", "2i", 0.4826, 0.0225, 0.148], ["Cl", "2i", 0.0843, 0.8613, 0.8169]], "relaxed_in": "r²SCAN+rVV10", "before_relaxation": {"source": "a measured one from the Crystallography Open Database", "space_group": "P-1", "cell": {"a": 6.923, "b": 9.281, "c": 11.004, "alpha": 85.51, "beta": 88, "gamma": 77.09}, "sites": [["N", "2i", 0.1871, 0.1423, 0.9584], ["H", "2i", 0.0353, 0.5841, 0.7591], ["H", "2i", 0.13, 0.2304, 0.9912], ["H", "2i", 0.16, 0.9392, 0.5382], ["H", "2i", 0.2073, 0.7724, 0.1578], ["H", "2i", 0.247, 0.0187, 0.3458], ["H", "2i", 0.2689, 0.259, 0.1961], ["H", "2i", 0.3025, 0.1037, 0.9999], ["H", "2i", 0.3447, 0.391, 0.4454], ["H", "2i", 0.3599, 0.7339, 0.6434], ["H", "2i", 0.4605, 0.6433, 0.8651], ["H", "2i", 0.4903, 0.3881, 0.8847], ["Pt", "1a", 0, 0, 0], ["C", "2i", 0.0573, 0.6103, 0.2022], ["C", "2i", 0.0752, 0.4562, 0.2148], ["C", "2i", 0.1339, 0.2922, 0.7645], ["C", "2i", 0.2187, 0.6682, 0.1657], ["C", "2i", 0.2435, 0.1784, 0.8342], ["C", "2i", 0.256, 0.3634, 0.1886], ["C", "2i", 0.2794, 0.8888, 0.5011], ["C", "2i", 0.3312, 0.9364, 0.3879], ["C", "2i", 0.3734, 0.2565, 0.6037], ["C", "2i", 0.3981, 0.5726, 0.1407], ["C", "2i", 0.3992, 0.7663, 0.5642], ["C", "2i", 0.416, 0.421, 0.1522], ["C", "2i", 0.4266, 0.3075, 0.4876], ["C", "2i", 0.4309, 0.0913, 0.7916], ["C", "2i", 0.4906, 0.1354, 0.6681], ["O", "2i", 0.1973, 0.3333, 0.6508], ["O", "2i", 0.4662, 0.0085, 0.1434], ["Cl", "2i", 0.0928, 0.8754, 0.8275]]}}, "measured": ["Measured at 123 K: a = 6.923 Å, b = 9.281 Å, c = 11.004 Å, α = 85.51°, β = 88.00° and γ = 77.09° (Dalton transactions, 2015; COD 7031809). The relaxed volume is 4.5% smaller. In the measured cell, the relaxed fractional coordinates put every atom but H within 0.21 Å of its measured place, and every H within 0.28 Å. A measured place of H is often rough, above all where it was found with X-rays, which hardly see H and put it too near the atom that it is bonded to."], "notes_on_the_results": {"notes": ["DFT reaches this structure both by itself and after a learned potential has taken the relaxation's first steps. No distortion of lower symmetry was looked for, except any that an order of spins or orbitals brings, so the crystal may be unstable against one.", "The strongest bonds, judged by their lengths, form separate PtC₃₀O₄N₂H₂₂Cl₂ groups, and the shortest contact between those is H–O at 1.82 Å. Between atoms other than H it is N–O at 2.80 Å.", "No moments survive from a start with parallel spins.", "The band gap is direct, at the zone-boundary point k = (0, 0.5, 0). Here k is in the reciprocal axes of the conventional cell."]}, "run_times": {"relaxation_and_ground_state": ["The learned potential PET-MAD, first guess at the structure, which DFT may not use (61 atoms): 41 s on 4 vCPUs (AMD EPYC).", "r²SCAN+rVV10 single point, 3 runs (61 atoms): from 12 s to 18 s (both of those: 18 k-points, spin-polarised) on 16 vCPUs, summing to 47 s.", "r²SCAN+rVV10 relaxation, 5 runs (61 atoms): from 11 s (18 k-points, 2 steps) to 61 s (18 k-points, 15 steps) on 16 vCPUs, summing to 2.5 min.", "r²SCAN+rVV10 single point with band energies, 3 runs (61 atoms, 18 k-points): from 12 s (bands at 31 k-points) to 26 s (bands at 94 k-points) on 16 vCPUs (AMD EPYC), summing to 52 s.", "r²SCAN+rVV10+SOC single point with band energies, 2 runs (61 atoms, 12 k-points): 22 s (with a search for the band edges over many further k-points) and 31 s (bands at 12 k-points) on 16 vCPUs.", "Together these used 84 vCPU-minutes."]}}